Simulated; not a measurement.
{"formula": "Na2Ti4O9", "space_group": "C2/m", "property": "spin–orbit splittings at the band edges", "method": {"name": "r²SCAN with spin–orbit coupling", "program": "dft", "known_error": "In our tests on 11 semiconductors with no atom heavier than tellurium, r²SCAN's split-off energies were typically 5% under the measured ones (in Carrier and Wei, arXiv:cond-mat/0403409), while its gaps are usually too narrow, and its spin splittings have had only one test against measurement (Sakano et al., arXiv:1205.3005)."}, "notes": ["The bands, and so the gap, were made self-consistent with spin–orbit coupling, with no atom moved.", "The crystal has an inversion, which with time reversal keeps every level twofold, so no band's spins are split.", "Coordinates of k are in the reciprocal axes of the conventional cell.", "The remaining notes are on the crystal's structure and ground state.", "In a wide-gap oxide of Ti, V, Nb, Ta, Mo or W, the gap in r²SCAN is typically 0 to 15% below the measured edge of absorption, by our tests."], "structure": {"cell": {"a": 17.257, "b": 3.709, "c": 12.065, "beta": 107.21}, "sites": [["Na", "4i", 0.0201, 0, 0.3551], ["Na", "4i", 0.0794, 0, 0.1096], ["Ti", "4i", 0.2546, 0, 0.8347], ["Ti", "4i", 0.3012, 0, 0.6048], ["Ti", "4i", 0.3472, 0, 0.3776], ["Ti", "4i", 0.3896, 0, 0.1371], ["O", "4i", 0.1428, 0, 0.8541], ["O", "4i", 0.186, 0, 0.6381], ["O", "4i", 0.2293, 0, 0.4221], ["O", "4i", 0.2705, 0, 0.2033], ["O", "4i", 0.3244, 0, 0.9729], ["O", "4i", 0.3427, 0, 0.7588], ["O", "4i", 0.3886, 0, 0.5429], ["O", "4i", 0.4307, 0, 0.3218], ["O", "4i", 0.4843, 0, 0.1215]], "relaxed_in": "r²SCAN", "starting_structure": "a calculated one from the Materials Cloud three-dimensional crystals database, as copied in the data set Massive Atomic Diversity"}, "values": {"r²SCAN_gap_without_the_coupling_eV": 3.56, "r²SCAN_gap_with_the_coupling_eV": 3.56, "valence_top_at": "near k = (0.36, 0.14, −0.22)", "conduction_bottom_at": "zone-boundary point k = (1, 0, 0)", "valence_spin_splitting_meV": 0, "valence_spin_splitting_coefficient_α_eV_Å": 0, "conduction_spin_splitting_meV": 0, "conduction_spin_splitting_coefficient_α_eV_Å": 0}, "ground_state": {"method": "r²SCAN", "program": "dft", "energy_above_hull_meV_per_atom": 28, "magnetic_order": "none"}, "notes_on_the_results": {"notes": ["Without the coupling, neither edge is a threefold level that lies clear of the other bands, so no split-off energy is given."]}, "run_times": {"this_property": ["r²SCAN+SOC single point with band energies (30 atoms, 36 k-points, with a search for the band edges over many further k-points): 35 s on 16 vCPUs (AMD EPYC)."]}}